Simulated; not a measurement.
{"formula": "Cs2TlBiCl6", "space_group": "P2_1/c", "property": "electric field gradients and quadrupole couplings", "method": {"name": "r²SCAN+rVV10", "program": "dft", "known_error": "In our tests on 74 crystals, 83 quadrupole couplings of various elements lay typically 10% from the measured ones, and within 25% four times in five, though small ones can be far off."}, "notes": ["The gradients are for atoms at rest. Vzz is the tensor's principal value of largest size. A coupling is the size of eQVzz/h, for the isotope's tabulated quadrupole moment Q (Stone, IAEA, INDC(NDS)-0833, 2021, and for Bi arXiv:2503.19488). A site's number counts its element's sites in the structure's order. The gradients are calculated with harder PAW data than usual, which can change the gradients at elements other than Bi by about a tenth.", "Spin–orbit coupling is left out, which can move the gradients at and beside Tl and Bi. In our tests it moved some heavy elements' by next to nothing, and Bi's in Bi₂Se₃ by over half.", "The remaining notes are on the crystal's structure and ground state.", "Without spin–orbit coupling, the gap in r²SCAN+rVV10 of a compound of Pb, Bi or Po can be far wider than the real one, as it is in PbTe and Bi₂Te₃.", "With spin–orbit coupling a gap in r²SCAN+rVV10 is usually too narrow, so it needn't be nearer the real one than the gap without."], "caution": "Some of these results are doubtful; see the notes after them.", "structure": {"cell": {"a": 7.528, "b": 8.262, "c": 13.513, "beta": 123.19}, "sites": [["Cs", "4e", 0.2242, 0.073, 0.7527], ["Tl", "2a", 0, 0, 0], ["Bi", "2d", 0.5, 0, 0.5], ["Cl", "4e", 0.1645, 0.1745, 0.4647], ["Cl", "4e", 0.29, 0.7166, 0.4627], ["Cl", "4e", 0.336, 0.0137, 0.265]], "relaxed_in": "r²SCAN+rVV10", "starting_structure": "a calculated one from the Alexandria database"}, "values": {"sites": {"Cs": {"Vzz_1e21_V_per_m2": 2.53, "asymmetry": 0.96, "isotope": "133Cs", "quadrupole_coupling_size_MHz": 0.21, "highest_NQR_line_MHz": 0.04}, "Tl": {"Vzz_1e21_V_per_m2": 2.86, "asymmetry": 0.38}, "Bi": {"Vzz_1e21_V_per_m2": 1.7, "asymmetry": 0.38, "Vzz_axis": "at 72° to its shortest bond (to Cl)", "isotope": "209Bi", "quadrupole_coupling_size_MHz": 17.4, "highest_NQR_line_MHz": 2.86}, "Cl1": {"Vzz_1e21_V_per_m2": 9.49, "asymmetry": 0.06, "isotope": "35Cl", "quadrupole_coupling_size_MHz": 18.7, "highest_NQR_line_MHz": 9.38}, "Cl2": {"Vzz_1e21_V_per_m2": 9.8, "asymmetry": 0.09, "isotope": "35Cl", "quadrupole_coupling_size_MHz": 19.4, "highest_NQR_line_MHz": 9.7}, "Cl3": {"Vzz_1e21_V_per_m2": 9.79, "asymmetry": 0.12, "isotope": "35Cl", "quadrupole_coupling_size_MHz": 19.3, "highest_NQR_line_MHz": 9.7}}}, "ground_state": {"method": "r²SCAN+rVV10", "program": "dft", "energy_above_hull_meV_per_atom": 16, "magnetic_order": "none"}, "notes_on_the_results": {"notes": ["By Löwdin's projections, Bi's p orbital along the axis of Vzz holds 0.61 electrons, and the two across it 0.61 each on average. These counts move charge from anions to cations, so they compare only between sites with like neighbours, and to about 0.03 electron. In our tests an imbalance of under 0.2 electron followed the gradient poorly.", "Where the asymmetry is near 1, Vzz's sign and axis say little."]}, "run_times": {"this_property": ["r²SCAN+rVV10 single point with electric field gradients (20 atoms, 60 k-points, 800 eV cutoff): 58 s on 16 vCPUs (Intel Xeon).", "r²SCAN+rVV10 single point (20 atoms, 60 k-points): 21 s on 16 vCPUs (Intel Xeon).", "Together these used 21 vCPU-minutes."]}}